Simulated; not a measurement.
{"formula": "Ba2IrInN", "space_group": "P4/mmm", "property": "Mössbauer parameters", "of": {"nucleus": "193Ir"}, "method": {"name": "r²SCAN+rVV10", "program": "dft", "known_error": "These runs use the DFT code's usual PAW data, as the ground state did."}, "notes": ["The hyperfine field rests on the calculated magnetic order, leaves out its orbital and dipolar parts, which can be as large, and isn't given as a value. It has hardly been tested at this nucleus, and may be several times off.", "Spin–orbit coupling is left out, which can move the gradients at and beside Ir and In. In our tests it moved some heavy elements' by next to nothing, and Bi's in Bi₂Se₃ by over half.", "The gradients are those of the magnetic state, whose order, uneven filling of the orbitals or slight distortion can give a site a gradient or an asymmetry that the structure's symmetry forbids."], "caution": "The crystal's structure or ground state is in some doubt; see the notes after the results.", "values": {"sites": {"Ir": {"isomer_shift_mm_per_s": 1.7, "quadrupole_splitting_mm_per_s": -9.04, "Vzz_1e21_V_per_m2": -58.6, "asymmetry": 0.0, "Vzz_axis": "along c (towards a neighbouring N)", "contact_hyperfine_field_T": null}}}, "structure": {"cell": {"a": 5.949, "c": 3.749}, "sites": [["Ba", "2e", 0, 0.5, 0.5], ["Ir", "1a", 0, 0, 0], ["In", "1c", 0.5, 0.5, 0], ["N", "1b", 0, 0, 0.5]], "relaxed_in": "r²SCAN+rVV10", "starting_structure": "a calculated one from the Alexandria database"}, "ground_state": {"method": "r²SCAN+rVV10", "program": "dft", "energy_above_hull_meV_per_atom": 99, "magnetic_order": "antiferromagnetic", "kind_of_order_is_decided_in_this_method": false}, "notes_on_the_results": {"notes": ["The parameters are for atoms at rest. Velocities are for the γ ray of 73 keV. The splitting has the sign of eQVzz, for the ground level's tabulated quadrupole moment Q of +751 mb (Stone, IAEA, INDC(NDS)-0833, 2021).", "At Ir the calculation gives a contact hyperfine field of zero.", "By Löwdin's projections in the DFT code, Ir's d orbitals hold 7.71 electrons, and dxy + dx²−y² − (dxz + dyz)/2 − dz² is +0.94, with z along the axis of Vzz. These counts move charge from anions to cations, so they compare only between sites with like neighbours, and to about 0.03 electron. A positive imbalance makes Vzz more positive, but uneven p orbitals, which aren't counted, often outweigh it.", "The isomer shift is against Ir metal, from the density at the nucleus by a straight line that is fitted to the measured shifts of 7 sites. So few sites make the known error itself unsure, and five of them are complex ions, which we calculated in salts of our own choice.", "The remaining notes are on the crystal's structure and ground state.", "The magnetic order is undecided, since the lowest states are too close to rank with confidence. Only some starts reach its moments, and DFT often gives such a metal moments that the real one lacks, so this one's may not be real."]}, "run_times": {"this_property": ["r²SCAN+rVV10 single point with electric field gradients, 3 runs (10 atoms, 1,440 k-points, spin-polarised): 88 s to 2.9 min each on 16 vCPUs (Intel Xeon), summing to 6.4 min.", "r²SCAN+rVV10 search for the lowest filling of the orbitals with electric field gradients (10 atoms, 1,440 k-points, spin-polarised): 6.5 min on 16 vCPUs (Intel Xeon).", "r²SCAN+rVV10 single point with electric field gradients on a coarser k-mesh as a check (10 atoms, 704 k-points, spin-polarised): 3.4 min on 16 vCPUs (Intel Xeon).", "r²SCAN+rVV10 single point, 2 runs (10 atoms, 360 k-points, spin-polarised): 53 to 67 s each on 16 vCPUs (AMD EPYC).", "Together these used 4.9 vCPU-hours."]}}